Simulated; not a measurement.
{"formula": "Fe6GeSi", "space_group": "P4/mmm", "property": "phonon spectrum", "method": {"name": "harmonic phonons by finite displacements in r²SCAN", "program": "The DFT code for the forces and phonopy 4.13 for the interpolation, with our own scripts for the force constants and sums", "known_error": "In our tests on crystals that r²SCAN makes magnetic metals, the highest optical frequency at Γ, without any longitudinal shift, was typically 4% from the measured one and at worst 19% (12 crystals), but it gave a stable ferromagnet (hcp Co) a large imaginary mode in two programs."}, "notes": ["The force constants are from frozen waves at 7 distinct wavevectors, on a superlattice that is at least 11 Å across. The softest waves were calculated again with more k-points.", "The electrons are smeared by 0.15 eV, which weakens any anomaly that comes from the Fermi surface.", "The sums over the modes are given whether or not the crystal survives to each temperature, and leave out anharmonicity, thermal expansion, the electrons' part and the spins' part.", "The k-points can move a metal's low modes far: in our tests a denser mesh raised one by half in one metal, and made a large imaginary one real in another.", "An instability that the Fermi surface causes between the calculated wavevectors could be missed, as could a weak one to a uniform strain.", "The Debye temperature is that of a Debye spectrum with the same mean frequency, and can lie far from the usual one, which rests on the sound waves.", "The dispersion's lines are in the reciprocal axes of the conventional cell, and run from Γ up to the wave that doubles the primitive cell. A point with * is interpolated, which is least sure for the lowest branches, and can make a real mode imaginary.", "The remaining notes are on the crystal's structure and ground state.", "r²SCAN puts the magnetic metals Cr, Fe and Co too low in energy beside many of their compounds, so one that has been made can seem unstable, most of all where that element is among its competing phases.", "r²SCAN can give a metal moments that are too large, or that the real one lacks, and can choose the wrong order."], "caution": "The crystal's structure or ground state is in some doubt; see the notes after the results.", "structure": {"cell": {"a": 4.167, "c": 5.363}, "sites": [["Fe", "1a", 0, 0, 0], ["Fe", "1d", 0.5, 0.5, 0.5], ["Fe", "4i", 0, 0.5, 0.2419], ["Ge", "1b", 0, 0, 0.5], ["Si", "1c", 0.5, 0.5, 0]], "relaxed_in": "r²SCAN", "starting_structure": "a calculated one from the Open Quantum Materials Database"}, "values": {"has_imaginary_modes": false, "highest_frequency_cm-1": 351, "optical_frequencies_at_gamma_cm-1": [92, 92, 188, 188, 194, 212, 215, 215, 220, 224, 224, 226, 239, 239, 262, 287, 308, 308, 313, 339, 339], "frequencies_at_zone_boundary_cm-1": {"A": [24, 24, 75, 75, 161, 177, 187, 190, 190, 196, 202, 211, 244, 246, 246, 254, 265, 265, 287, 299, 317, 317, 323, 325], "X": [38, 41, 117, 129, 143, 151, 182, 185, 191, 192, 215, 220, 221, 227, 234, 244, 248, 259, 285, 301, 309, 324, 333, 343], "M": [72, 72, 148, 171, 186, 186, 194, 194, 204, 204, 206, 211, 214, 229, 241, 243, 249, 252, 252, 269, 319, 319, 347, 351], "R": [86, 106, 108, 112, 116, 127, 127, 131, 174, 191, 192, 207, 243, 258, 261, 273, 274, 276, 279, 286, 300, 308, 309, 328], "Z": [103, 103, 117, 117, 129, 129, 148, 148, 154, 158, 207, 208, 217, 255, 273, 273, 276, 284, 284, 287, 287, 312, 325, 325]}, "dispersion_cm-1": {"(ζ, 0, 0)": {"ζ = 0": [0, 0, 0, 92, 92, 188, 188, 194, 212, 215, 215, 220, 224, 224, 226, 239, 239, 262, 287, 308, 308, 313, 339, 339], "ζ = 1/8*": [13, 30, 58, 86, 106, 168, 188, 189, 199, 209, 215, 220, 224, 234, 235, 238, 244, 267, 293, 303, 308, 317, 332, 339], "ζ = 1/4*": [24, 64, 72, 113, 136, 146, 173, 179, 190, 199, 212, 216, 226, 232, 237, 253, 259, 270, 290, 307, 308, 315, 325, 341], "ζ = 3/8*": [31, 54, 101, 123, 155, 158, 167, 181, 189, 191, 193, 218, 227, 235, 240, 248, 257, 265, 283, 303, 309, 319, 331, 343], "ζ = 1/2": [38, 41, 117, 129, 143, 151, 182, 185, 191, 192, 215, 220, 221, 227, 234, 244, 248, 259, 285, 301, 309, 324, 333, 343]}, "(ζ, ζ, 0)": {"ζ = 0": [0, 0, 0, 92, 92, 188, 188, 194, 212, 215, 215, 220, 224, 224, 226, 239, 239, 262, 287, 308, 308, 313, 339, 339], "ζ = 1/8*": [43, 59, 60, 92, 112, 161, 170, 183, 203, 213, 214, 216, 223, 230, 238, 244, 253, 269, 299, 302, 305, 320, 332, 333], "ζ = 1/4*": [92, 102, 115, 119, 126, 132, 155, 163, 185, 207, 219, 220, 221, 230, 239, 263, 264, 271, 284, 297, 318, 321, 322, 335], "ζ = 3/8*": [84, 94, 139, 152, 162, 167, 168, 174, 187, 198, 212, 223, 233, 237, 241, 242, 253, 263, 266, 282, 316, 317, 340, 346], "ζ = 1/2": [72, 72, 148, 171, 186, 186, 194, 194, 204, 204, 206, 211, 214, 229, 241, 243, 249, 252, 252, 269, 319, 319, 347, 351]}, "(0, 0, ζ)": {"ζ = 0": [0, 0, 0, 92, 92, 188, 188, 194, 212, 215, 215, 220, 224, 224, 226, 239, 239, 262, 287, 308, 308, 313, 339, 339], "ζ = 1/8*": [29, 29, 49, 95, 95, 178, 178, 195, 198, 198, 210, 220, 223, 240, 240, 247, 247, 261, 286, 306, 306, 313, 337, 337], "ζ = 1/4*": [57, 57, 93, 106, 106, 157, 157, 178, 178, 192, 206, 216, 217, 256, 256, 259, 262, 262, 282, 301, 301, 313, 332, 332], "ζ = 3/8*": [84, 84, 119, 119, 129, 134, 134, 160, 160, 177, 205, 213, 216, 256, 268, 268, 275, 275, 278, 294, 294, 312, 327, 327], "ζ = 1/2": [103, 103, 117, 117, 129, 129, 148, 148, 154, 158, 207, 208, 217, 255, 273, 273, 276, 284, 284, 287, 287, 312, 325, 325]}}, "density_of_states": {"bin_width_cm-1": 20, "percent_of_modes": [0, 1, 2, 4, 5, 4, 4, 5, 7, 8, 8, 8, 11, 8, 6, 9, 8, 1]}, "mean_frequency_cm-1": 214, "mean_frequency_by_element_cm-1": {"Fe": 212, "Ge": 174, "Si": 264}, "debye_temperature_of_the_mean_frequency_K": 410, "widest_gap_cm-1": 0, "zero_point_energy_meV_per_atom": 39.8, "vibrational_free_energy_meV_per_atom": {"50 K": 39, "100 K": 37, "200 K": 23, "298 K": -1, "600 K": -116, "1000 K": -328}, "vibrational_entropy_J_per_K_mol_atoms": {"50 K": 2.0, "100 K": 7.5, "200 K": 19.1, "298 K": 27.7, "600 K": 44.3, "1000 K": 56.8}, "isochoric_heat_capacity_J_per_K_mol_atoms": {"50 K": 4.3, "100 K": 12.4, "200 K": 20.2, "298 K": 22.6, "600 K": 24.3, "1000 K": 24.7}, "isochoric_specific_heat_at_298_K_J_per_g_K": 0.415, "mean_on_site_force_constant_N_per_m": {"Fe": 167, "Ge": 151, "Si": 126}, "rms_displacement_along_one_axis_at_298_K_Å": {"Fe": 0.084, "Ge": 0.082, "Si": 0.099}, "rms_displacement_along_one_axis_at_0_K_Å": {"Fe": 0.042, "Ge": 0.04, "Si": 0.053}, "rms_displacement_by_axis_at_298_K_Å": {"Fe": {"c": 0.09, "perpendicular to c": 0.082}, "Ge": {"c": 0.071, "perpendicular to c": 0.087}, "Si": {"c": 0.077, "perpendicular to c": 0.108}}}, "ground_state": {"method": "r²SCAN", "program": "dft", "energy_above_hull_meV_per_atom": 40, "magnetic_order": "ferromagnetic"}, "notes_on_the_results": {"notes": ["The zone's boundary is listed only where a wave doubles the cell. The softest mode there has 85% of its kinetic energy on Fe and 15% on Si.", "The spectrum has no gap wider than 6 cm⁻¹.", "The forces are those of its calculated ferromagnetic order at 0 K.", "The remaining notes are on the crystal's structure and ground state.", "Another structure of this formula, one built by analogy with a form of Ni₆GeSi, in space group P4/mmm too but with its atoms arranged differently, lies 32 meV per atom below the crystal."]}, "run_times": {"this_property": ["r²SCAN single point (8 atoms, 1,152 k-points, spin-polarised): 73 s on 4 vCPUs (Intel Xeon).", "r²SCAN single point, 41 runs (spin-polarised): from 17 s (8 atoms, 2,304 k-points) to 13 min (32 atoms, 288 k-points) on 16 vCPUs (Intel Xeon), summing to 2.9 h.", "phonopy, phonon spectrum and thermal properties from given force constants (8 atoms): 2 s on 4 vCPUs (AMD EPYC).", "phonopy, phonon density of states from given force constants (8 atoms): 2 s on 4 vCPUs (AMD EPYC).", "phonopy, phonon dispersion from given force constants (8 atoms): 2 s on 4 vCPUs (AMD EPYC).", "Together these used 47 vCPU-hours."]}}